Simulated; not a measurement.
{"formula": "Ag2PO3F", "space_group": "C2/c", "property": "point defect", "of": {"defect": "F vacancy"}, "method": {"name": "DD-RSH-CAM supercell at one k-point, with the atoms held where r²SCAN left them after a search in PBEsol, and corrected for its size", "program": "VASP 6.6.1, with our DFT code for the band gap and the permittivities, and pydefect 0.10.1 for the correction", "known_error": "Seven anion vacancies' levels were 0.2 eV from measured ones on average."}, "notes": ["Charges from +1 to −1 were calculated, in a supercell of 112 atoms whose images lie 10.8 Å apart. There, at one mean-value k-point, away from Γ, VASP relaxed six defect structures with PBEsol, and then, with r²SCAN, the best at each charge that the defect held. A relaxation stops, often at its first step in the second functional, once it is predicted to gain under 4 meV more in the first or 8 meV in the second, and that gain is counted. One that runs out of steps may have up to 50 meV left. The size correction (after Kumagai and Oba) uses a static permittivity of 7.5 to 9.1 by axis.", "Only the nearest neighbours are listed, so longer bonds may be left out.", "In our tests on nine oxides of Zn, Cd or main-group metals, DD-RSH-CAM's gap was always wider than the measured one, by 0.7 eV on average. So this gap may be too wide, and levels may lie nearer one edge or both than is given.", "The remaining notes are on the crystal's structure and ground state.", "r²SCAN puts Cu's and Ag's filled d levels too high, so such a compound's gap is typically 0.8 to 1.5 eV too narrow, and can close."], "caution": "Some of these results are doubtful; see the notes after them.", "structure": {"cell": {"a": 9.35, "b": 5.446, "c": 14.825, "beta": 84.83}, "sites": [["Ag", "4a", 0, 0, 0], ["Ag", "4e", 0, 0.0336, 0.25], ["Ag", "8f", 0.1255, 0.4466, 0.6768], ["P", "8f", 0.1947, 0.4506, 0.883], ["O", "8f", 0.0802, 0.2547, 0.8751], ["O", "8f", 0.1539, 0.1491, 0.1146], ["O", "8f", 0.1839, 0.3364, 0.3176], ["F", "8f", 0.1571, 0.4339, 0.4805]], "relaxed_in": "r²SCAN", "starting_structure": "a measured one from the Crystallography Open Database"}, "values": {"host_band_gap_eV": 4.63, "stable_charges": [1, -1], "further_charges_may_be_stable": true, "transition_levels": [{"charges": "+1/-1", "above_valence_band_eV": 3.18, "below_conduction_band_eV": 1.45}]}, "ground_state": {"method": "r²SCAN", "program": "our DFT code", "energy_above_hull_meV_per_atom": 4, "magnetic_order": "none"}, "notes_on_the_results": {"notes": ["VASP then ran DD-RSH-CAM on three of the defect's structures and on the perfect cell, with the atoms held. Those are the states that were stable in r²SCAN or might become so, and the hybrid hasn't tested any other charge. The valence-band top is the perfect cell's highest level, moved by r²SCAN's step from its k-point to the true top, and the gap of 4.6 eV is DD-RSH-CAM's by our DFT code. DD-RSH-CAM's share of exact exchange falls from 100% at short range to 30% at long range, which is the inverse of the crystal's electronic permittivity, and is half way between at 0.3 Å.", "As the Fermi level rises through the gap, the defect's charge goes from +1 to −1. (+1/−1) lies 3.18 eV above the valence-band top and 1.45 eV below the conduction-band bottom. It takes more than one electron at once, but there the charge 0 lies 0.06 eV higher, so near that a negative U isn't shown.", "Counting from the valence-band top, the study from r²SCAN's energies, in HSE06's gap of 2.7 eV, has (+1/0) at 1.55 eV; (0/−1) at 1.71 eV. That puts (+1/0) 1.13 eV and (0/−1) 0.96 eV below HSE06's conduction-band bottom.", "At a charge of +1, its nearest P (at first 1.59 Å away) moves about 0.25 Å outwards. At a charge of −1, one Ag atom nearby moves 1.4 Å towards the site, and then has 1 P at 2.33 Å, 2 O at 2.42 to 2.70 Å and 1 Ag at 2.96 Å.", "At a charge of 0, DD-RSH-CAM leaves a force of 1.6 eV/Å, net of any in the perfect cell, on an atom of a localised state that misses being stable by 0.06 eV, so that state might gain up to some tenths of an eV by relaxing."]}, "run_times": {"this_property": ["Our DFT code, r²SCAN DFPT permittivity and Born charges with their ground state (28 atoms, 72 k-points, further k-points of its own for the field's response): 2.6 min on 16 vCPUs (AMD EPYC).", "Our DFT code, RPA@r²SCAN dielectric matrix at one q-point with its ground state (28 atoms, 3 k-points, 1,568 empty bands, 150 eV screening cutoff): 61 s on 16 vCPUs (AMD EPYC).", "Our DFT code, DD-RSH-CAM single point (28 atoms, 42 k-points): 7.1 min on 16 vCPUs (AMD EPYC).", "Our DFT code, DD-RSH-CAM's screened stand-in single point with band energies (28 atoms, 42 k-points, bands at 2 k-points): 6.6 min on 16 vCPUs (AMD EPYC).", "Our DFT code, r²SCAN single point (28 atoms, 24 k-points): 15 s on 4 vCPUs (AMD EPYC).", "Our DFT code, HSE06 single point with band energies (28 atoms, 42 k-points, bands at 2 k-points): 7.6 min on 16 vCPUs (AMD EPYC).", "Our DFT code, r²SCAN single point with band energies (28 atoms, 54 k-points, bands at 4 k-points): 11 s on 16 vCPUs (AMD EPYC).", "Our DFT code, r²SCAN DFPT Γ-point phonons, permittivity and Born charges with their ground state (28 atoms, 72 k-points, further k-points of its own for the field's response): 6.0 min on 16 vCPUs (AMD EPYC).", "pydefect, finite-size charge corrections, 7 runs: 2 to 3 s each on 4 vCPUs (AMD EPYC), summing to 18 s.", "Its runs, timed or not, include those on the perfect crystal, and the semilocal search for the defect's structures."]}}